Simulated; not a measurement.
{"material": "Pnma GeSe(100) on Fm-3m MgO(100)", "family": "junctions of semiconductors and insulators", "design": {"substrate": "MgO", "film": "GeSe", "fit": 1}, "method": "One abrupt interface between two stoichiometric slabs in vacuum, at 0 K, with the film strained to the substrate. Indices are on the axes of each space group's standard setting. Each crystal was relaxed beforehand in r²SCAN+rVV10 in VASP. The learned potential PET-MAD ranked its faces and endings, and with D3 chose the arrangement, and but for magnetic metals and some other magnets set the film's thinning and inner displacements and each slab's far face, which DFT holds as they are. r²SCAN+rVV10 in our DFT code (PAW, 480 eV, dipole correction) relaxed up to 6 Å on each side of the interface, and the same atoms of each slab alone, for up to three pairs of endings. The values are those of the pair with the highest work of separation less the cost of its two cuts, which is the potential's less what the bare slabs gain in DFT. Band edges are those of the unstrained bulk crystals in HSE06, plus any spin–orbit shift from r²SCAN in VASP, lined up by the atoms' potentials in each slab's middle, and followed to the interface along any field there.", "check_against_measurements": {"summary": "The valence offsets were compared with published measurements on 103 pairs, whatever face was measured, and the conduction offsets on 40, many of them derived from measured gaps. They were 0.91 and 0.93 eV off (root mean square). Half of the valence offsets were within 0.38 eV, but 19 missed by over 1 eV, and the worst by 3.9 eV. Sorted afterwards, those with a face that is said to be made neutral by a partly filled plane, or with a warning of a field, did no better than predicting no change, and those with a gap of over 6 eV were about 1.2 eV off. The work and the dipole are unchecked. About a fifth of the library was added after this comparison: most of its magnets, ordered alloys and semimetals, every crystal of over 24 atoms, and those with Pr, Nd or a noble gas.", "properties": {"valence offset": {"bar": "missed, with a mean error in a change of 0.92 eV, against a bar of 0.35 and 1.76 for predicting no change", "least_change_taken_as_resolved": "0.95 eV"}, "conduction offset": {"bar": "missed, with a mean error in a change of 0.70 eV, against a bar of 0.35 and 1.42 for predicting no change", "least_change_taken_as_resolved": "0.95 eV"}}}, "known_limit": "Our DFT code often warns that a k-mesh, which is shifted off Γ, lacks the crystal's symmetry. For 107 bulk crystals with that warning, the HSE06 gaps were within 0.1 eV of VASP's. Its effect on the slabs is untested.", "warnings": ["Nothing tests how far the two crystals would react in time, or whether this interface could be grown. Other faces, endings or oxygen contents can give very different values."], "caution": "Some of these results are doubtful; see the notes after them.", "substrate": {"formula": "MgO", "space_group": "Fm-3m", "lattice_lengths_A": [4.185, 4.185, 4.185], "face": "(100)", "cells_in_the_ending": 1, "outer_planes_before_relaxing": "MgO, MgO at 2.1 Å", "on_the_relaxed_bare_face": "each element's outermost atom lies at a depth of 0.0 Å for O and 0.0 Å for Mg", "hse06_gap_eV": 6.69, "r2scan_rvv10_gap_without_spin_orbit_coupling_eV": 5.78, "spin_orbit_coupling_included": false, "bare_ionisation_energy_eV": 6.3, "bare_electron_affinity_eV": -0.39}, "film": {"formula": "GeSe", "space_group": "Pnma", "lattice_lengths_A": [10.904, 3.785, 4.571], "face": "(100)", "cells_in_the_ending": 1, "outer_planes_before_relaxing": "GeSe, GeSe at 2.6 Å", "on_the_relaxed_bare_face": "each element's outermost atom lies at a depth of 0.0 Å for Ge and 0.2 Å for Se", "note": "The lattice lengths are the unstrained crystal's, and the bare levels the strained film's.", "hse06_gap_eV": 1.33, "r2scan_rvv10_gap_without_spin_orbit_coupling_eV": 1.04, "spin_orbit_coupling_included": true, "bare_ionisation_energy_eV": 4.98, "bare_electron_affinity_eV": 3.65}, "fit": "5 cells of GeSe(100) on 10 of MgO(100), with [011] along [011], in 87.6 Å² and 280 atoms; the film is strained by +1.7% and −0.5% in the plane and −0.2% along its normal", "values": {"valence_offset_eV": 1.33, "conduction_offset_eV": -4.03, "work_of_separation_J_per_m2": 0.46, "shortest_distance_across_A": 3.0, "interface_dipole_eV": 0.02, "alignment": "straddling (type I), with the lower conduction edge in GeSe and the higher valence edge in GeSe"}, "standard_errors": {}, "definitions": {"valence_offset_eV": "The film's valence edge less the substrate's.", "conduction_offset_eV": "The film's conduction edge less the substrate's.", "work_of_separation_J_per_m2": "The energy to part the interface into two relaxed slabs, with the film still strained.", "shortest_distance_across_A": "The shortest distance between an atom of the substrate and one of the film.", "interface_dipole_eV": "How far joining raises the film's levels against the substrate's, from where a common vacuum level puts them."}, "search": ["the learned potential PET-MAD, with D3's dispersion, relaxed 32 placings, and has a work of separation of 0.67 J/m² for this one", "MgO ends, before relaxing and in one cell of its face, in MgO, MgO at 2.1 Å", "GeSe ends, before relaxing and in one cell of its face, in GeSe, GeSe at 2.6 Å"], "other_endings": [], "bonding": "shortest distance across 3.00 Å (Ge–Mg, the film's atom first); contacts within 1.17 times their covalent radii and 0.7 Å of both atoms' shortest: Ge–Mg 2.3 per nm² at 3.00–3.01 Å", "structure": {"cell_A": [[5.918, 0.0, 0.0], [0.0, 14.795, 0.0], [0.0, 0.0, 57.6]], "symbols": "Mg O Mg O Mg O Mg O Mg O Mg O Mg O Mg O Mg O Mg O Mg O Mg O Mg O Mg O Mg O Mg O Mg O Mg O Mg O Mg O Mg O Mg O Mg O Mg O Mg O Mg O Mg O Mg O Mg O Mg O Mg O Mg O Mg O Mg O Mg O Mg O Mg O Mg O Mg O Mg O Mg O Mg O Mg O Mg O Mg O Mg O Mg O Mg O Mg O Mg O Mg O Mg O Mg O Mg O Mg O Mg O Mg O Mg O Mg O Mg O Mg O Mg O Mg O Mg O Mg O Mg O Mg O Mg O Mg O Mg O Mg O Mg O Mg O Mg O Mg O Mg O Mg O Mg O Mg O Mg O Mg O Mg O Mg O Mg O Mg O Mg O Mg O Mg O Mg O Mg O Ge Se Se Ge Ge Se Se Ge Ge Se Se Ge Ge Se Se Ge Ge Se Se Ge Ge Se Se Ge Ge Se Se Ge Ge Se Se Ge Ge Se Se Ge Ge Se Se Ge Ge Se Se Ge Ge Se Se Ge Ge Se Se Ge Ge Se Se Ge Ge Se Se Ge Ge Se Se Ge Ge Se Se Ge Ge Se Se Ge Ge Se Se Ge Ge Se Se Ge Ge Se Se Ge Ge Se Se Ge Ge Se Se Ge Ge Se Se Ge Ge Se Se Ge", "substrate_atoms": 180, "positions_from_the_learned_potential_A": [[5.92, 14.8, 6.67], [1.48, 1.48, 6.65], [1.48, 1.48, 8.76], [5.92, 14.79, 8.77], [2.96, 2.96, 10.85], [1.48, 1.48, 10.87], [1.48, 1.48, 12.95], [0.0, 2.96, 12.95], [0.0, 0.0, 15.04], [1.48, 1.48, 15.04], [1.48, 1.48, 17.14], [2.96, 0.0, 17.14], [5.91, 14.79, 19.24], [1.48, 1.48, 19.21], [1.47, 1.48, 21.34], [5.91, 0.0, 21.3], [5.89, 0.01, 23.42], [1.46, 1.48, 23.4], [5.92, 2.96, 6.67], [1.48, 4.44, 6.65], [1.48, 4.44, 8.76], [5.92, 2.96, 8.77], [2.96, 5.92, 10.85], [1.48, 4.44, 10.87], [1.48, 4.44, 12.95], [0.0, 5.92, 12.95], [0.0, 2.96, 15.04], [1.48, 4.44, 15.04], [1.48, 4.44, 17.14], [2.96, 2.96, 17.14], [5.92, 2.96, 19.24], [1.48, 4.44, 19.21], [1.48, 4.44, 21.33], [5.91, 2.96, 21.3], [5.91, 2.96, 23.45], [1.49, 4.44, 23.39], [5.92, 5.92, 6.67], [1.48, 7.4, 6.65], [1.48, 7.4, 8.76], [5.92, 5.92, 8.77], [2.96, 8.88, 10.85], [1.48, 7.4, 10.87], [1.48, 7.4, 12.95], [0.0, 8.88, 12.95], [0.0, 5.92, 15.04], [1.48, 7.4, 15.04], [1.48, 7.4, 17.14], [2.96, 5.92, 17.14], [0.0, 5.92, 19.24], [1.48, 7.4, 19.21], [1.49, 7.4, 21.34], [0.01, 5.92, 21.3], [0.03, 5.92, 23.41], [1.51, 7.4, 23.41], [5.92, 8.88, 6.67], [1.48, 10.36, 6.65], [1.48, 10.36, 8.76], [5.92, 8.88, 8.77], [2.96, 11.84, 10.85], [1.48, 10.36, 10.87], [1.48, 10.36, 12.95], [5.92, 11.84, 12.95], [0.0, 8.88, 15.04], [1.48, 10.36, 15.04], [1.48, 10.36, 17.14], [2.96, 8.88, 17.14], [0.0, 8.88, 19.25], [1.48, 10.36, 19.21], [1.49, 10.36, 21.35], [0.01, 8.88, 21.3], [0.02, 8.88, 23.44], [1.5, 10.35, 23.4], [5.92, 11.84, 6.67], [1.48, 13.32, 6.65], [1.48, 13.32, 8.76], [5.92, 11.84, 8.77], [2.96, 14.8, 10.85], [1.48, 13.32, 10.87], [1.48, 13.32, 12.95], [0.0, 14.8, 12.95], [5.92, 11.84, 15.04], [1.48, 13.32, 15.04], [1.48, 13.32, 17.14], [2.96, 11.84, 17.14], [0.0, 11.84, 19.25], [1.48, 13.32, 19.21], [1.47, 13.32, 21.34], [0.0, 11.84, 21.3], [0.0, 11.83, 23.47], [1.46, 13.32, 23.4], [2.96, 14.8, 6.67], [4.44, 1.48, 6.65], [4.44, 1.48, 8.76], [2.96, 14.79, 8.77], [5.92, 2.96, 10.85], [4.44, 1.48, 10.87], [4.44, 1.48, 12.95], [2.96, 2.96, 12.95], [2.96, 0.0, 15.04], [4.44, 1.48, 15.04], [4.44, 1.48, 17.14], [5.92, 0.0, 17.14], [2.96, 14.79, 19.25], [4.44, 1.48, 19.21], [4.43, 1.48, 21.34], [2.95, 14.79, 21.3], [2.94, 14.79, 23.47], [4.42, 1.48, 23.39], [2.96, 2.96, 6.67], [4.44, 4.44, 6.65], [4.44, 4.44, 8.76], [2.96, 2.96, 8.77], [5.92, 5.92, 10.85], [4.44, 4.44, 10.87], [4.44, 4.44, 12.95], [2.96, 5.92, 12.95], [2.96, 2.96, 15.04], [4.44, 4.44, 15.04], [4.44, 4.44, 17.14], [5.92, 2.96, 17.14], [2.96, 2.96, 19.24], [4.44, 4.44, 19.21], [4.44, 4.44, 21.33], [2.96, 2.96, 21.29], [2.95, 2.96, 23.41], [4.45, 4.44, 23.4], [2.96, 5.92, 6.67], [4.44, 7.4, 6.65], [4.44, 7.4, 8.76], [2.96, 5.92, 8.77], [5.92, 8.88, 10.85], [4.44, 7.4, 10.87], [4.44, 7.4, 12.95], [2.96, 8.88, 12.95], [2.96, 5.92, 15.04], [4.44, 7.4, 15.04], [4.44, 7.4, 17.14], [5.92, 5.92, 17.14], [2.96, 5.92, 19.24], [4.44, 7.4, 19.21], [4.45, 7.4, 21.34], [2.97, 5.92, 21.3], [2.98, 5.92, 23.44], [4.47, 7.39, 23.4], [2.96, 8.88, 6.67], [4.44, 10.36, 6.65], [4.44, 10.36, 8.76], [2.96, 8.88, 8.77], [5.92, 11.84, 10.85], [4.44, 10.36, 10.87], [4.44, 10.36, 12.95], [2.96, 11.84, 12.95], [2.96, 8.88, 15.04], [4.44, 10.36, 15.04], [4.44, 10.36, 17.14], [5.92, 8.88, 17.14], [2.96, 8.88, 19.24], [4.44, 10.36, 19.21], [4.45, 10.36, 21.35], [2.97, 8.88, 21.3], [2.99, 8.88, 23.45], [4.45, 10.36, 23.41], [2.96, 11.84, 6.67], [4.44, 13.32, 6.65], [4.44, 13.32, 8.76], [2.96, 11.84, 8.77], [5.92, 14.8, 10.85], [4.44, 13.32, 10.87], [4.44, 13.32, 12.95], [2.96, 14.8, 12.95], [2.96, 11.84, 15.04], [4.44, 13.32, 15.04], [4.44, 13.32, 17.14], [5.92, 11.84, 17.14], [2.96, 11.84, 19.25], [4.44, 13.31, 19.21], [4.43, 13.31, 21.34], [2.96, 11.84, 21.3], [2.95, 11.84, 23.43], [4.43, 13.31, 23.4], [1.63, 5.5, 50.95], [1.78, 2.94, 50.72], [1.2, 5.89, 48.49], [4.61, 5.48, 48.26], [2.56, 4.7, 45.46], [0.07, 4.28, 45.18], [5.39, 7.25, 42.97], [5.53, 4.7, 42.69], [1.64, 5.45, 40.02], [1.77, 2.9, 39.74], [1.17, 5.86, 37.53], [4.59, 5.44, 37.25], [2.56, 4.7, 34.58], [0.07, 4.28, 34.3], [5.39, 7.25, 32.08], [5.53, 4.7, 31.81], [1.54, 5.51, 29.07], [1.85, 2.96, 28.82], [1.02, 5.98, 26.54], [4.44, 5.51, 26.42], [4.0, 8.45, 50.95], [4.15, 5.9, 50.72], [3.57, 8.85, 48.49], [1.06, 8.44, 48.26], [4.93, 7.66, 45.46], [2.43, 7.24, 45.18], [1.84, 10.21, 42.97], [1.98, 7.66, 42.69], [4.0, 8.4, 40.02], [4.13, 5.86, 39.74], [3.54, 8.82, 37.53], [1.04, 8.4, 37.25], [4.93, 7.66, 34.58], [2.43, 7.24, 34.3], [1.84, 10.21, 32.08], [1.98, 7.66, 31.81], [3.86, 8.49, 29.04], [4.03, 5.94, 28.85], [3.36, 8.92, 26.49], [0.85, 8.51, 26.35], [2.81, 14.37, 50.95], [2.96, 11.82, 50.72], [2.38, 14.76, 48.49], [5.79, 14.36, 48.26], [3.75, 13.58, 45.46], [1.25, 13.16, 45.18], [0.66, 1.33, 42.97], [0.79, 13.58, 42.69], [2.82, 14.32, 40.02], [2.95, 11.78, 39.74], [2.36, 14.74, 37.53], [5.77, 14.32, 37.25], [3.75, 13.58, 34.58], [1.25, 13.16, 34.3], [0.66, 1.33, 32.08], [0.79, 13.58, 31.81], [2.91, 14.38, 29.05], [2.96, 11.82, 28.77], [2.47, 0.01, 26.53], [5.86, 14.41, 26.36], [0.45, 11.41, 50.95], [0.59, 8.86, 50.72], [0.01, 11.81, 48.49], [3.42, 11.4, 48.26], [1.38, 10.62, 45.46], [4.8, 10.2, 45.18], [4.21, 13.16, 42.97], [4.34, 10.62, 42.69], [0.45, 11.36, 40.02], [0.58, 8.82, 39.74], [5.91, 11.78, 37.53], [3.41, 11.36, 37.25], [1.38, 10.62, 34.58], [4.8, 10.2, 34.3], [4.21, 13.16, 32.08], [4.34, 10.62, 31.81], [0.42, 11.44, 29.04], [0.47, 8.89, 28.79], [5.88, 11.86, 26.5], [3.36, 11.46, 26.34], [5.18, 2.54, 50.95], [5.33, 14.78, 50.72], [4.75, 2.93, 48.49], [2.24, 2.52, 48.26], [0.2, 1.74, 45.46], [3.62, 1.32, 45.18], [3.03, 4.29, 42.97], [3.16, 1.74, 42.69], [5.19, 2.49, 40.02], [5.32, 14.74, 39.74], [4.72, 2.9, 37.53], [2.22, 2.48, 37.25], [0.2, 1.74, 34.58], [3.62, 1.32, 34.3], [3.03, 4.29, 32.08], [3.16, 1.74, 31.81], [5.27, 2.53, 29.08], [5.44, 14.76, 28.78], [4.82, 2.98, 26.59], [2.3, 2.55, 26.4]], "relaxed_positions_A": [[5.92, 14.8, 6.67], [1.48, 1.48, 6.65], [1.48, 1.48, 8.76], [5.92, 14.79, 8.77], [2.96, 2.96, 10.85], [1.48, 1.48, 10.87], [1.48, 1.48, 12.95], [0.0, 2.96, 12.95], [0.0, 0.0, 15.04], [1.48, 1.48, 15.04], [1.48, 1.48, 17.14], [2.96, 0.0, 17.14], [5.92, 14.8, 19.24], [1.48, 1.48, 19.23], [1.47, 1.48, 21.34], [5.91, 0.0, 21.33], [5.9, 0.01, 23.41], [1.47, 1.48, 23.46], [5.92, 2.96, 6.67], [1.48, 4.44, 6.65], [1.48, 4.44, 8.76], [5.92, 2.96, 8.77], [2.96, 5.92, 10.85], [1.48, 4.44, 10.87], [1.48, 4.44, 12.95], [0.0, 5.92, 12.95], [0.0, 2.96, 15.04], [1.48, 4.44, 15.04], [1.48, 4.44, 17.14], [2.96, 2.96, 17.14], [5.92, 2.96, 19.24], [1.48, 4.44, 19.23], [1.48, 4.44, 21.34], [5.91, 2.96, 21.33], [5.91, 2.96, 23.44], [1.48, 4.44, 23.43], [5.92, 5.92, 6.67], [1.48, 7.4, 6.65], [1.48, 7.4, 8.76], [5.92, 5.92, 8.77], [2.96, 8.88, 10.85], [1.48, 7.4, 10.87], [1.48, 7.4, 12.95], [0.0, 8.88, 12.95], [0.0, 5.92, 15.04], [1.48, 7.4, 15.04], [1.48, 7.4, 17.14], [2.96, 5.92, 17.14], [0.0, 5.92, 19.24], [1.48, 7.4, 19.24], [1.49, 7.4, 21.34], [0.01, 5.92, 21.33], [0.02, 5.92, 23.41], [1.5, 7.4, 23.47], [5.92, 8.88, 6.67], [1.48, 10.36, 6.65], [1.48, 10.36, 8.76], [5.92, 8.88, 8.77], [2.96, 11.84, 10.85], [1.48, 10.36, 10.87], [1.48, 10.36, 12.95], [5.92, 11.84, 12.95], [0.0, 8.88, 15.04], [1.48, 10.36, 15.04], [1.48, 10.36, 17.14], [2.96, 8.88, 17.14], [0.0, 8.88, 19.24], [1.48, 10.36, 19.24], [1.48, 10.36, 21.35], [0.0, 8.88, 21.34], [0.0, 8.89, 23.44], [1.49, 10.35, 23.45], [5.92, 11.84, 6.67], [1.48, 13.32, 6.65], [1.48, 13.32, 8.76], [5.92, 11.84, 8.77], [2.96, 14.8, 10.85], [1.48, 13.32, 10.87], [1.48, 13.32, 12.95], [0.0, 14.8, 12.95], [5.92, 11.84, 15.04], [1.48, 13.32, 15.04], [1.48, 13.32, 17.14], [2.96, 11.84, 17.14], [-0.0, 11.84, 19.24], [1.48, 13.32, 19.23], [1.47, 13.32, 21.34], [-0.0, 11.84, 21.34], [0.0, 11.84, 23.45], [1.46, 13.32, 23.45], [2.96, 14.8, 6.67], [4.44, 1.48, 6.65], [4.44, 1.48, 8.76], [2.96, 14.79, 8.77], [5.92, 2.96, 10.85], [4.44, 1.48, 10.87], [4.44, 1.48, 12.95], [2.96, 2.96, 12.95], [2.96, 0.0, 15.04], [4.44, 1.48, 15.04], [4.44, 1.48, 17.14], [5.92, 0.0, 17.14], [2.96, 14.8, 19.24], [4.44, 1.48, 19.23], [4.43, 1.48, 21.34], [2.95, 14.8, 21.34], [2.95, 14.79, 23.45], [4.42, 1.49, 23.44], [2.96, 2.96, 6.67], [4.44, 4.44, 6.65], [4.44, 4.44, 8.76], [2.96, 2.96, 8.77], [5.92, 5.92, 10.85], [4.44, 4.44, 10.87], [4.44, 4.44, 12.95], [2.96, 5.92, 12.95], [2.96, 2.96, 15.04], [4.44, 4.44, 15.04], [4.44, 4.44, 17.14], [5.92, 2.96, 17.14], [2.96, 2.96, 19.24], [4.44, 4.44, 19.23], [4.44, 4.44, 21.34], [2.96, 2.96, 21.33], [2.95, 2.96, 23.4], [4.45, 4.44, 23.47], [2.96, 5.92, 6.67], [4.44, 7.4, 6.65], [4.44, 7.4, 8.76], [2.96, 5.92, 8.77], [5.92, 8.88, 10.85], [4.44, 7.4, 10.87], [4.44, 7.4, 12.95], [2.96, 8.88, 12.95], [2.96, 5.92, 15.04], [4.44, 7.4, 15.04], [4.44, 7.4, 17.14], [5.92, 5.92, 17.14], [2.96, 5.92, 19.24], [4.44, 7.4, 19.23], [4.44, 7.4, 21.34], [2.96, 5.92, 21.34], [2.97, 5.92, 23.44], [4.46, 7.39, 23.44], [2.96, 8.88, 6.67], [4.44, 10.36, 6.65], [4.44, 10.36, 8.76], [2.96, 8.88, 8.77], [5.92, 11.84, 10.85], [4.44, 10.36, 10.87], [4.44, 10.36, 12.95], [2.96, 11.84, 12.95], [2.96, 8.88, 15.04], [4.44, 10.36, 15.04], [4.44, 10.36, 17.14], [5.92, 8.88, 17.14], [2.96, 8.88, 19.24], [4.44, 10.36, 19.24], [4.44, 10.36, 21.35], [2.97, 8.88, 21.34], [2.98, 8.88, 23.44], [4.44, 10.36, 23.47], [2.96, 11.84, 6.67], [4.44, 13.32, 6.65], [4.44, 13.32, 8.76], [2.96, 11.84, 8.77], [5.92, 14.8, 10.85], [4.44, 13.32, 10.87], [4.44, 13.32, 12.95], [2.96, 14.8, 12.95], [2.96, 11.84, 15.04], [4.44, 13.32, 15.04], [4.44, 13.32, 17.14], [5.92, 11.84, 17.14], [2.96, 11.84, 19.24], [4.44, 13.32, 19.24], [4.43, 13.32, 21.35], [2.96, 11.84, 21.33], [2.95, 11.85, 23.43], [4.43, 13.32, 23.45], [1.6, 5.5, 50.96], [1.75, 2.94, 50.73], [1.17, 5.89, 48.49], [4.58, 5.48, 48.26], [2.53, 4.7, 45.47], [0.04, 4.28, 45.19], [5.36, 7.25, 42.97], [5.5, 4.7, 42.7], [1.6, 5.45, 40.03], [1.74, 2.9, 39.74], [1.14, 5.86, 37.54], [4.56, 5.44, 37.25], [2.53, 4.7, 34.58], [0.04, 4.28, 34.31], [5.36, 7.25, 32.09], [5.5, 4.7, 31.81], [1.57, 5.49, 29.1], [1.8, 2.94, 28.88], [1.09, 5.9, 26.6], [4.48, 5.45, 26.41], [3.97, 8.45, 50.96], [4.11, 5.9, 50.73], [3.53, 8.85, 48.49], [1.02, 8.44, 48.26], [4.9, 7.66, 45.47], [2.4, 7.24, 45.19], [1.81, 10.21, 42.97], [1.95, 7.66, 42.7], [3.97, 8.4, 40.03], [4.1, 5.86, 39.74], [3.51, 8.82, 37.54], [1.01, 8.4, 37.25], [4.9, 7.66, 34.58], [2.4, 7.24, 34.31], [1.81, 10.21, 32.09], [1.95, 7.66, 31.81], [3.91, 8.46, 29.08], [4.07, 5.91, 28.89], [3.44, 8.85, 26.56], [0.93, 8.42, 26.36], [2.78, 14.37, 50.96], [2.93, 11.82, 50.73], [2.35, 14.76, 48.49], [5.76, 14.36, 48.26], [3.72, 13.58, 45.47], [1.22, 13.16, 45.19], [0.63, 1.33, 42.97], [0.76, 13.58, 42.7], [2.79, 14.32, 40.03], [2.92, 11.78, 39.74], [2.33, 14.74, 37.54], [5.74, 14.32, 37.25], [3.72, 13.58, 34.58], [1.22, 13.16, 34.31], [0.63, 1.33, 32.09], [0.76, 13.58, 31.81], [2.87, 14.34, 29.09], [2.95, 11.78, 28.83], [2.43, -0.04, 26.61], [5.82, 14.34, 26.39], [0.42, 11.41, 50.96], [0.56, 8.86, 50.73], [-0.02, 11.81, 48.49], [3.39, 11.4, 48.26], [1.35, 10.62, 45.47], [4.77, 10.2, 45.19], [4.18, 13.16, 42.97], [4.31, 10.62, 42.7], [0.42, 11.36, 40.03], [0.55, 8.82, 39.74], [5.88, 11.78, 37.54], [3.38, 11.36, 37.25], [1.35, 10.62, 34.58], [4.77, 10.2, 34.31], [4.18, 13.16, 32.09], [4.31, 10.62, 31.81], [0.43, 11.4, 29.08], [0.51, 8.85, 28.84], [5.9, 11.8, 26.57], [3.39, 11.39, 26.36], [5.15, 2.54, 50.96], [5.3, 14.78, 50.73], [4.72, 2.93, 48.49], [2.21, 2.52, 48.26], [0.17, 1.74, 45.47], [3.59, 1.32, 45.19], [3.0, 4.29, 42.97], [3.13, 1.74, 42.7], [5.16, 2.49, 40.03], [5.29, 14.74, 39.74], [4.69, 2.9, 37.54], [2.19, 2.48, 37.25], [0.17, 1.74, 34.58], [3.59, 1.32, 34.31], [3.0, 4.29, 32.09], [3.13, 1.74, 31.81], [5.22, 2.51, 29.11], [5.39, 14.74, 28.85], [4.77, 2.92, 26.64], [2.24, 2.49, 26.42]], "largest_force_eV_per_A": 0.073}, "notes_on_the_results": {"warnings": ["The calculated cell of GeSe differs in shape from its measured one by over 5%, so the fit and the strains may not be the real crystal's."]}, "run_times": ["structure search with the learned potential PET-MAD and D3 (280 atoms): 474 s on 16 vCPUs (AMD EPYC).", "r²SCAN+rVV10 potentials and edges of a bulk crystal in our DFT code, 2 runs (2 to 8 atoms): 6 to 7 s each on 16 vCPUs (AMD EPYC, Intel Xeon).", "HSE06 band edges of a bulk crystal in our DFT code, 2 runs (2 to 8 atoms): 4 to 10 s each on 16 vCPUs (AMD EPYC).", "r²SCAN+rVV10 relaxation of a slab in our DFT code, 3 runs (100 to 280 atoms): 207 to 2,562 s each on 16 vCPUs (AMD EPYC).", "r²SCAN+rVV10 single point of a slab in our DFT code, 3 runs (100 to 280 atoms): 75 to 544 s each on 16 vCPUs (AMD EPYC)."]}